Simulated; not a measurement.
{"formula": "TeSe3O", "space_group": "P1", "property": "spin–orbit splittings at the band edges", "method": {"name": "r²SCAN with spin–orbit coupling", "program": "dft", "known_error": "In our tests on 11 semiconductors with no atom heavier than tellurium, r²SCAN's split-off energies were typically 5% under the measured ones (in Carrier and Wei, arXiv:cond-mat/0403409), while its gaps are usually too narrow, and its spin splittings have had only one test against measurement (Sakano et al., arXiv:1205.3005)."}, "notes": ["The bands, and so the gap, were made self-consistent with spin–orbit coupling, with no atom moved.", "Coordinates of k are in the reciprocal axes of the conventional cell.", "The remaining notes are on the crystal's structure and ground state.", "The gap in r²SCAN+rVV10 is typically 20 to 30% too narrow, by our tests.", "With spin–orbit coupling a gap in r²SCAN+rVV10 is usually too narrow, so it needn't be nearer the real one than the gap without."], "values": {"r²SCAN_gap_without_the_coupling_eV": 1.37, "r²SCAN_gap_with_the_coupling_eV": 1.25, "valence_top_at": "near k = (−0.51, 0.4, 0.15)", "conduction_bottom_at": "near k = (0.03, −0.48, 0.24)", "valence_spin_splitting_meV": 73, "valence_spin_splitting_coefficient_α_eV_Å": 0.35, "conduction_spin_splitting_meV": 110}, "structure": {"cell": {"a": 4.292, "b": 6.213, "c": 9.954, "alpha": 101.27, "beta": 98.02, "gamma": 95.71}, "sites": [["Te", "1a", 0, 0, 0], ["Te", "1a", 0.3267, 0.5529, 0.8576], ["Se", "1a", 0.1193, 0.5622, 0.3597], ["Se", "1a", 0.2708, 0.9002, 0.7171], ["Se", "1a", 0.2645, 0.2219, 0.4055], ["Se", "1a", 0.4219, 0.3339, 0.0748], ["Se", "1a", 0.8498, 0.7148, 0.5411], ["Se", "1a", 0.8767, 0.9728, 0.251], ["O", "1a", 0.3326, 0.8015, 0.0154], ["O", "1a", 0.7718, 0.6078, 0.887]], "relaxed_in": "r²SCAN+rVV10", "starting_structure": "a calculated one from the Alexandria database"}, "ground_state": {"method": "r²SCAN+rVV10", "program": "dft", "energy_above_hull_meV_per_atom": 111, "magnetic_order": "none"}, "notes_on_the_results": {"notes": ["Without the coupling, neither edge is a threefold level that lies clear of the other bands, so no split-off energy is given.", "Spins at the valence edge: the band's two branches lie 73 meV apart. The edge lies 0.132 Å⁻¹ from the zone-boundary point k = (0.5, −0.5, 0), where time reversal makes them meet, and 27 meV higher than the band there. Near that point they part by 2αk, with a linear coefficient α of 0.35 eV Å roughly along [2 1 −3] and next to nothing across it. The spins keep mostly to one axis, roughly along [2 3 2]. Their component along it makes up 98% of their squared length, with each direction of k weighted by its splitting squared. Rashba's pattern makes up 38% of the spins' squared length, with the same weights.", "Spins at the conduction edge: the band's two branches lie 107 meV apart. The edge lies 0.165 Å⁻¹ from the zone-boundary point k = (0, 0.5, −0.5), where time reversal makes them meet, and 56 meV lower than the band there. The mean of the two branches is lower at the edge too, and without the coupling the edge already lies 0.19 Å⁻¹ from that point. So it has been moved by something besides the splitting, and no linear coefficient describes it. Close to that point the band's branches part by 2αk, with α of 0.76 eV Å along [2 3 −1], 0.34 roughly along [3 −2 −1], and 0.11 at right angles to both, which doesn't count as the edge's."]}, "run_times": {"this_property": ["r²SCAN single point, 2 runs (10 atoms): 13 s (40 k-points) and 36 s (162 k-points) on 4 vCPUs (Intel Xeon 6975P-C).", "r²SCAN single point with band energies, 2 runs (10 atoms, 40 k-points): 20 s (bands at 97 k-points) and 48 s (bands at 155 k-points) on 4 vCPUs.", "r²SCAN single point with band energies (10 atoms, 40 k-points, bands at 45 k-points): 3 s on one H100 GPU.", "r²SCAN+SOC single point with band energies (10 atoms, 40 k-points, with a search for the band edges over many further k-points): 86 s on 16 vCPUs (AMD EPYC).", "Together these used 31 vCPU-minutes and 3 s of an H100."]}}